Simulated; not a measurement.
{"formula": "Sc8IrGa2", "space_group": "C2/m", "property": "magnetic ground state among collinear orders", "method": {"name": "r²SCAN", "program": "dft", "known_error": "On metals with no moment on V to Ni or in an f shell in our tests, it told rightly whether a magnet has a net moment or is an antiferromagnet in 4 of 7, gave moments to 7 of 18 that have no magnetic order, and made weak magnets' moments several times too large. Its competing phases and elements may have used any of our builds. Put on one zero, their energies agreed within 0.13 meV per atom in nine of ten, but about one magnetic run in fifty ended in another state."}, "notes": ["The moments are spins alone, and a site's is that within a sphere whose radius is about 0.4 of its atom's shortest bond.", "A label such as Sc1 counts that element's sites, in the structure's order.", "The values with spin–orbit coupling rest on a further run, with no atom moved and the spins started along c. All the others leave it out.", "r²SCAN can give a metal moments that are too large, or that the real one lacks, and can choose the wrong order."], "caution": "Some of these results are doubtful; see the notes after them.", "values": {"magnetic_order": "antiferromagnetic", "kind_of_order_is_decided_in_this_method": true, "net_moment_μB_per_formula_unit": 0.0, "site_moments_μB": {"Sc1": [0.2, -0.2], "Sc2": [0.26, -0.26], "Sc3": [0.46, -0.46], "Sc4": [0.04, -0.04], "Ga": [0.06, -0.06]}, "with_spin_orbit": {"sizes_of_spin_moments_μB": {"Sc": {"from": 0.04, "to": 0.47}}}, "without_it_on_the_same_k_points": {"sizes_of_spin_moments_μB": {"Sc": {"from": 0.04, "to": 0.47}}}, "list_of_orders": [{"order": "the ground state's order (spins opposed in none of the Sc1–Sc3 pairs at 3.11 Å, all of the Sc1–Sc1 pairs at 3.50 Å, none of the Sc3–Sc3 pairs at 3.58 Å, none of the Sc1–Sc2 pairs at 3.85 Å, all at 3.87 Å, all of the Sc1–Sc1 pairs at 5.38 Å and all of the Sc3–Sc3 pairs at 5.86 Å)", "energy_meV_per_magnetic_atom": -12.5}, {"order": "parallel spins", "energy_meV_per_magnetic_atom": 0}, {"order": "spins opposed in none of the Sc1–Sc3 pairs at 3.11 Å, none of the Sc1–Sc1 pairs at 3.50 Å, none of the Sc3–Sc3 pairs at 3.58 Å, all of the Sc1–Sc1 pairs at 5.38 Å and all of the Sc3–Sc3 pairs at 5.86 Å (0.3 μB on only 2/3 of the Sc)", "energy_meV_per_magnetic_atom": 17.0}, {"order": "spins opposed in all of the Sc1–Sc3 pairs at 3.11 Å, all of the Sc1–Sc1 pairs at 3.50 Å, all of the Sc3–Sc3 pairs at 3.58 Å, none of the Sc1–Sc2 pairs at 3.85 Å, all at 3.87 Å, all of the Sc1–Sc1 pairs at 5.38 Å and all of the Sc3–Sc3 pairs at 5.86 Å (0.2 μB on only 1/3 of the Sc)", "energy_meV_per_magnetic_atom": 35}]}, "structure": {"cell": {"a": 16.059, "b": 4.698, "c": 6.762, "beta": 114.57}, "sites": [["Sc", "4i", 0.0944, 0, 0.4336], ["Sc", "4i", 0.1631, 0, 0.9488], ["Sc", "4i", 0.3045, 0, 0.7127], ["Sc", "4i", 0.4797, 0, 0.2053], ["Ir", "2a", 0, 0, 0], ["Ga", "4i", 0.327, 0, 0.3257]], "relaxed_in": "r²SCAN", "starting_structure": "a calculated one from the Alexandria database"}, "ground_state": {"method": "r²SCAN", "program": "dft", "energy_above_hull_meV_per_atom": 64}, "notes_on_the_results": {"notes": ["By their coarse meshes of k-points, the list's energies can be several meV off.", "Spins are parallel out to 5.42 Å, and opposed in all of the Sc2–Sc2 pairs at 5.56 Å and in none of the Sc2–Sc3 pairs at 5.73 Å. That leaves out the Sc atoms with smaller moments. The spins form (100) layers 2.1 to 5.2 Å apart, two up and two down.", "This is the lowest state found from 35 collinear starts. The list's distances and energies, per magnetic atom, are from rougher runs with fewer k-points, on the structure relaxed from parallel spins. With the two compared states relaxed and with the full k-points, this state lies 13.1 meV per magnetic atom below parallel spins. The list leaves out further states, from +19.8 up. The atoms that count as magnetic here are half of the Sc."]}}